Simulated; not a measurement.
{"title": "On bare CoO(100), one Co atom takes 2 Cl and then 2 CO", "sort": "ligand addition", "process": "A model of a step in thermal atomic layer etching. Materials and reagents are varied systematically, so this pair needn't be a known or workable etch.", "surface": "bare CoO(100). The reacting atom is one of the top Co atoms, chosen for its low coordination. It starts with 5 O as neighbours.", "notation": "Each energy is that of its equation's right side less the left, so it's negative where energy is released. What isn't in square brackets is a gas.", "series": [{"series": "On oxides, a metal atom takes 2 Cl and then 2 CO", "what_changes": "the surface", "here": "bare CoO(100)"}, {"series": "On the (100) face of a rock-salt oxide, a metal atom takes 2 Cl and then 2 CO", "what_changes": "the compound", "here": "CoO"}, {"series": "On bare CoO(100), one Co atom takes 2 Cl and then 2 of a neutral base", "what_changes": "the ligand", "here": "CO"}, {"series": "On bare CoO(100), one Co atom takes 2 Cl and then one CO after another", "what_changes": "their number", "here": 2}], "method": {"slab": "The slab was cut from the crystal, at r²SCAN+rVV10's lattice, as a stoichiometric and nonpolar one whose ending the learned potential PET-MAD chose. Both its sides were relaxed in r²SCAN+rVV10 before its lowest atoms were held. Its ions start in high spin, in an antiferromagnetic order. The searches for lower electronic states keep that order, and no Hubbard U is used. For this record DFT relaxed all but the 32 held atoms of the slab's 128 (Co₆₄O₆₄), in a periodic cell of 11.94 by 12.27 Å at 76° (1.42 nm²) that is 25 Å high.", "dft": "Plane-wave PAW DFT in our DFT code, with a cutoff of 570 eV (around which the plane waves fade out), the Γ point alone, Gaussian smearing of 0.02 eV and a dipole correction. Each gas is one molecule in a box, at the same cutoff. Structures were converged on r²SCAN+rVV10's own forces, to 0.03 eV/Å unless a doubt says otherwise, by our optimiser, in which a learned potential only chooses the next point. Each energy is then a single point with a search for lower electronic states, magnetic ones included. The values in HSE06-D3(BJ), rev-vdW-DF2 and RPBE are such single points on r²SCAN+rVV10's structures, and not those methods' own minima or saddles. RPBE has no dispersion term, so can put a state that dispersion binds, as it does a large adsorbed molecule, far too high.", "search": "Each changed surface was searched with the potential PET-MAD-S 1.6, learned from r²SCAN without spin, with D3(BJ) added, in 480 to 960 relaxations from random starts, short hot dynamics, ligands placed anew, hops of anions and hops of protons. That potential was shown Mg in place of Co, and Zn for the reacting atom, and in a second search Co itself there, for low spin. The lowest forms were then annealed and ranked again by a second learned potential, for further starts. Only forms in which every ligand is whole and bonded to the reacting atom, and no other metal atom has moved by over 1.6 Å, were counted. Those counts include a deeper search, from new starts and with more moves of anions, for the surface with 2 Cl and 1 CO on its Co atom and 2 H on its O atoms, the surface with 2 Cl and 2 CO on its Co atom and 2 H on its O atoms and the surface without its Co atom and with 2 H in its place. Some of its starts had the Cl and OH where other ligands' searches had put them. The vacancy was also searched without the limit on moves, which gained 0.1 eV at most. More starts were then made from these states' forms and their relatives' (with other ligands, or more or fewer, on this slab or a like one), and most were first relaxed and ranked with a second learned potential. Such a start led DFT to the given form of [the surface with 2 Cl and 2 CO on its Co atom and 2 H on its O atoms]. This record's counts and times leave out that ranking, and the starts that weren't kept. Molecules' shapes and spins were searched with the learned potential OrbMol-v2. DFT relaxed the lowest one or few of each, and its own lowest is given. A lower form may exist.", "crystal": "The bulk crystal is CoO in the space group Fm-3m, relaxed in r²SCAN+rVV10, with a 8×8×8 mesh of k-points. It starts as an antiferromagnet, and its largest moment in μB ends at 2.6 in HSE06-D3(BJ), 2.4 in RPBE, 2.4 in rev-vdW-DF2 and 2.5 in r²SCAN+rVV10."}, "known_errors": ["This sort of step hasn't been checked against measurements on surfaces.", "A search with twice the effort and another seed led DFT to a form of one of the changed surfaces over 0.1 eV lower in 11 of 46 repeated cases (by up to 1.33 eV). Those repeats were made without any deeper search. On halides, slabs with 1.5 to 2.1 times the atoms changed 12 cases' energies by 0.076 eV on average (2.1% of their mean size), and by at most 0.22. VASP, on the same structures and where it found the same total moments, changed 26 cases' energies by 0.035 eV on average (1.3% of their mean size), and by at most 0.18. A finer k-mesh changed 24 cases' energies by 0.007 eV on average (0.2% of their mean size), and by at most 0.08.", "With two or more ligands on the atom, one search alone can miss a far lower form. ", "Molecules and crystals passed our check of the changes between like cases, against measured or tabulated enthalpies, which include the vibrations that these energies lack. r²SCAN+rVV10's mean errors, with their shares of the enthalpies' mean size, were 0.17 eV (5%) for 19 sublimations of halides, 0.10 eV (9%) for 13 gaseous dimers and adducts, 0.31 eV (33%) for 9 gas reactions that each exchange two to four F for Cl (half of it from InF₃ alone) and 0.33 eV (35%) for 4 reactions that form gaseous acetylacetonates. In the first two groups its values mostly lie above the enthalpies. On r²SCAN+rVV10's structures the four shares were 4, 8, 50 and 52% in HSE06-D3(BJ); 11, 10, 39 and 46% in rev-vdW-DF2; 43, 42, 41 and 53% in RPBE; 4, 5, 35 and 24% in ωB97M-V.", "Energies are electronic ones, extrapolated to no smearing, with no zero-point, thermal or entropy terms and no spin–orbit coupling. They hold for this slab and coverage, and the slab's size wasn't varied for this case.", "These are differences between minima. No barrier was calculated, nor any decomposition of the ligands, and each gas is the one written molecule, though some would condense or form larger ones."], "doubts": ["Some of these results are doubtful; see the notes after them."], "values": [{"quantity": "energy to take up the last ligand", "definition": "[the surface with 2 Cl and 1 CO on its Co atom and 2 H on its O atoms] + CO → [the surface with 2 Cl and 2 CO on its Co atom and 2 H on its O atoms]", "eV": {"r²SCAN+rVV10": -0.96, "HSE06-D3(BJ)": -0.5, "rev-vdW-DF2": -1.2, "RPBE": -0.74}, "agreement": "The 3 methods with dispersion agree on the sign, and span 0.70 eV, or 73% of r²SCAN+rVV10's value. RPBE, without dispersion, has the same sign as r²SCAN+rVV10."}, {"quantity": "energy for the atom to leave with its ligands", "definition": "[the surface with 2 Cl and 2 CO on its Co atom and 2 H on its O atoms] → [the surface without its Co atom and with 2 H in its place] + CoCl₂(CO)₂", "eV": {"r²SCAN+rVV10": 3.25, "HSE06-D3(BJ)": 1.8, "rev-vdW-DF2": 3.17, "RPBE": 1.66}, "agreement": "The 3 methods with dispersion agree on the sign, and span 1.45 eV, or 45% of r²SCAN+rVV10's value. RPBE, without dispersion, has the same sign as r²SCAN+rVV10."}, {"quantity": "energy of the whole removal from this site", "definition": "[the starting surface] + 2 HCl + 2 CO → [the surface without its Co atom and with 2 H in its place] + CoCl₂(CO)₂", "eV": {"r²SCAN+rVV10": -1.87, "HSE06-D3(BJ)": -0.9, "rev-vdW-DF2": -2.88, "RPBE": -2.34}, "agreement": "The 3 methods with dispersion agree on the sign, and span 1.98 eV, or 106% of r²SCAN+rVV10's value. RPBE, without dispersion, has the same sign as r²SCAN+rVV10."}, {"quantity": "energy of the whole removal from the bulk crystal", "definition": "[one Co atom's share of the bulk crystal] + 2 HCl + 2 CO → CoCl₂(CO)₂ + H₂O", "eV": {"r²SCAN+rVV10": -1.2, "HSE06-D3(BJ)": -0.61, "rev-vdW-DF2": -1.88, "RPBE": -2.14}, "agreement": "The 3 methods with dispersion agree on the sign, and span 1.27 eV, or 106% of r²SCAN+rVV10's value. RPBE, without dispersion, has the same sign as r²SCAN+rVV10."}], "notes": ["In the search for the surface with 2 Cl and 1 CO on its Co atom and 2 H on its O atoms, the learned potential met a form 0.73 eV below its own lowest, in which a ligand broke up or bonded to another atom than a metal's, and which DFT didn't calculate. That form was passed over, so the state may be metastable.", "For the surface with 2 Cl and 1 CO on its Co atom and 2 H on its O atoms, a form whose total moment is 1 μB smaller lies only 0.03 eV higher in r²SCAN+rVV10. The other methods didn't calculate it.", "With 2 Cl and 1 CO, the Co atom has moved 3.4 Å from its site, and is already partly removed.", "In the search for the surface with 2 Cl and 2 CO on its Co atom and 2 H on its O atoms, the learned potential met a form 0.97 eV below the given one, in which a ligand broke up or bonded to another atom than a metal's, and which DFT didn't calculate. That form was passed over, so the state may be metastable.", "For the surface with 2 Cl and 2 CO on its Co atom and 2 H on its O atoms, a form whose total moment is 1 μB smaller lies only 0.14 eV higher in r²SCAN+rVV10. The other methods didn't calculate it.", "With 2 Cl and 2 CO, the Co atom has moved 3.8 Å from its site, and is already partly removed.", "For CoCl₂(CO)₂, a form whose total moment is 2 μB larger lies only 0.12 eV higher in r²SCAN+rVV10. The other methods didn't calculate it.", "In rev-vdW-DF2 a slab has next to no gap where r²SCAN+rVV10 gives it one, so those values are less sure.", "HSE06-D3(BJ)'s values are less sure, since the program warned of the starting surface, the surface with 2 Cl and 1 CO on its Co atom and 2 H on its O atoms, the surface with 2 Cl and 2 CO on its Co atom and 2 H on its O atoms and the surface without its Co atom and with 2 H in its place (dispersion reference change).", "D3's coefficients for Co switch near these structures, by a step of about 0.08 eV for each such atom, so HSE06-D3(BJ)'s values, and any that build on them, are less sure."], "states": {"about": "All of these are r²SCAN+rVV10's, unless a key names another method. An atom's number is its place in the cell, and a bonded neighbour is any atom within about 1.3 times the sum of the covalent radii. Atoms' moments are Hirshfeld's. A slab's gap and edges are those of the whole thin slab at its k-points, surface states and underside included, so they aren't the material's own. Where a molecule has no bound empty level, its LUMO is a state of its box. The dipole is the whole cell's, and is positive where its positive end is on top. Numbers differ from state to state. Positions are those of the reacting atom, its ligands and their bonded neighbours, or of the atoms around a vacancy, with the vacuum along +z.", "each": [{"state": "the starting surface", "formula": "Co₆₄O₆₄", "bonded_neighbours_Å": {"Co55": "O103 2.09, O106 2.09, O81 2.10, O108 2.12, O105 2.12"}, "bonds_that_tie_it_to_the_surface_Å": {"Co55": [2.09, 2.09, 2.1, 2.12, 2.12]}, "bader_charges_e": {"Co55": 1.3}, "moments_muB": {"cell": 0.0, "Co55": 2.58, "sizes on the other Co": "2.53 to 2.58"}, "gap_eV": {"r²SCAN+rVV10": 1.05, "HSE06-D3(BJ)": 3.11}, "band_edges_from_the_vacuum_eV": {"r²SCAN+rVV10": {"highest_filled": -4.02, "lowest_empty": -2.96}, "HSE06-D3(BJ)": {"highest_filled": -5.07, "lowest_empty": -1.96}}, "dipole_e_Å": -0.01, "positions_Å": "Co55 2.99 6.04 12.30; O81 2.99 5.98 10.21; O103 1.49 7.51 12.33; O105 1.49 4.53 12.33; O106 4.48 7.51 12.33; O108 4.48 4.53 12.33"}, {"state": "the surface with 2 Cl and 1 CO on its Co atom and 2 H on its O atoms", "formula": "Co₆₄CH₂O₆₅Cl₂", "other_starts_relaxed_by_dft_lie_higher_by_eV": [0.0, 0.03, 0.03, 0.03, 0.24, 0.38, 0.38], "bonded_neighbours_Å": {"Co55": "C132 1.77, O106 2.06, Cl134 2.29, Cl130 2.29", "H129": "O108 0.97", "H131": "O103 0.97"}, "bonds_that_tie_it_to_the_surface_Å": {"Co55": [2.06]}, "ligands'_bonds_to_metal_atoms_Å": ["Cl: Cl130–Co55 2.29, Cl130–Co56 2.38", "CO: C132–Co49 2.29, C132–Co55 1.77", "Cl: Cl134–Co55 2.29, Cl134–Co60 2.39"], "rise_from_its_starting_place_Å": 2.07, "bader_charges_e": {"Co55": 0.93, "Cl130": -0.66, "C132": 0.82, "Cl134": -0.67, "sum over the ligands": -1.69}, "moments_muB": {"cell": -0.86, "Co55": 1.75, "sizes on the other Co": "2.48 to 2.60"}, "gap_eV": {"r²SCAN+rVV10": 0.01, "HSE06-D3(BJ)": 0.86}, "dipole_e_Å": -0.77}, {"state": "the surface with 2 Cl and 2 CO on its Co atom and 2 H on its O atoms", "formula": "Co₆₄C₂H₂O₆₆Cl₂", "other_starts_relaxed_by_dft_lie_higher_by_eV": [0.14, 0.35, 0.41, 0.41, 0.49, 0.49, 0.55, 0.57], "bonded_neighbours_Å": {"Co55": "C135 1.81, C133 1.83, Cl131 2.34, Cl132 2.34", "H129": "O108 0.97", "H130": "O103 0.97"}, "bonds_that_tie_it_to_the_surface_Å": {"Co55": "none"}, "ligands'_bonds_to_metal_atoms_Å": ["Cl: Cl131–Co55 2.34, Cl131–Co56 2.34", "Cl: Cl132–Co55 2.34, Cl132–Co60 2.34", "CO: C133–Co49 2.04, C133–Co55 1.83", "CO: C135–Co55 1.81"], "rise_from_its_starting_place_Å": 2.43, "bader_charges_e": {"Co55": 0.95, "Cl131": -0.65, "Cl132": -0.64, "C133": 0.83, "C135": 1.05, "sum over the ligands": -1.78}, "moments_muB": {"cell": -0.67, "Co55": 1.59, "sizes on the other Co": "2.35 to 2.61"}, "gap_eV": {"r²SCAN+rVV10": 0.01, "HSE06-D3(BJ)": 1.01}, "band_edges_from_the_vacuum_eV": {"HSE06-D3(BJ)": {"highest_filled": -5.8, "lowest_empty": -4.79}}, "dipole_e_Å": -0.72, "positions_Å": "Co49 6.07 9.03 12.46; Co55 5.10 8.11 14.73; Co56 3.10 9.09 12.37; Co60 6.10 6.06 12.42; O103 1.22 7.42 12.39; O108 4.40 4.17 12.50; H129 4.31 4.77 13.26; H130 1.84 7.28 13.12; Cl131 2.85 8.75 14.67; Cl132 5.76 5.87 14.73; C133 6.71 8.91 14.40; O134 7.78 9.19 14.77; C135 5.27 8.41 16.51; O136 5.42 8.62 17.62"}, {"state": "CO", "formula": "CO", "bader_charges_e": {"C1": 1.21}}, {"state": "the surface without its Co atom and with 2 H in its place", "formula": "Co₆₃H₂O₆₄", "other_starts_relaxed_by_dft_lie_higher_by_eV": [0.19], "bonded_neighbours_Å": {"H128": "O105 0.97", "H129": "O104 0.97", "O105": "H128 0.97, Co59 2.07, Co49 2.09, Co25 2.14", "O80": "Co27 2.03, Co23 2.03, Co25 2.05, Co47 2.07, Co14 2.07", "O104": "H129 0.97, Co61 2.03, Co54 2.04, Co27 2.22", "O102": "Co52 2.01, Co55 2.03, Co50 2.05, Co14 2.11", "O107": "Co60 1.94, Co61 2.02, Co59 2.02, Co47 2.08", "Co55": "O102 2.03, O78 2.03, O99 2.03, O96 2.07", "Co61": "O111 2.00, O107 2.02, O104 2.03, O84 2.10", "Co50": "O103 2.00, O73 2.02, O98 2.05, O102 2.05"}, "moments_muB": {"cell": -3.0, "sizes on the other Co": "2.52 to 2.58"}, "gap_eV": {"r²SCAN+rVV10": 1.03, "HSE06-D3(BJ)": 3.08}, "dipole_e_Å": 0.06, "positions_Å": "Co50 -0.12 6.24 12.24; Co55 2.77 9.10 12.23; Co61 3.20 2.97 12.32; O80 2.99 5.97 10.12; O102 1.33 7.68 12.38; O104 1.61 4.23 12.49; O105 4.66 7.39 12.37; O107 4.70 4.32 12.35; H128 3.91 7.10 12.92; H129 1.80 4.95 13.10"}, {"state": "CoCl₂(CO)₂", "formula": "CoC₂O₂Cl₂", "other_starts_relaxed_by_dft_lie_higher_by_eV": [0.12], "bonded_neighbours_Å": {"Co1": "C6 1.81, C4 1.81, Cl2 2.15, Cl3 2.15"}, "bader_charges_e": {"Co1": 0.99, "Cl2": -0.49, "Cl3": -0.49, "C4": 1.14, "C6": 1.14}, "moments_muB": {"molecule": 1.0, "Co1": 0.97}, "homo_lumo_gap_eV": {"r²SCAN+rVV10": 2.17, "HSE06-D3(BJ)": 4.39}, "positions_Å": "Co1 9.00 8.51 8.00; Cl2 9.25 6.38 8.16; Cl3 8.75 10.63 7.87; C4 7.22 8.28 7.74; O5 6.11 8.14 7.57; C6 10.78 8.73 8.27; O7 11.89 8.87 8.44"}, {"state": "HCl", "formula": "HCl", "bonded_neighbours_Å": {"H1": "Cl2 1.28"}, "bader_charges_e": {"H1": 0.29, "Cl2": -0.29}}, {"state": "H₂O", "formula": "H₂O", "bonded_neighbours_Å": {"H1": "O2 0.96"}, "bader_charges_e": {"H1": 0.57, "O2": -1.14}}]}, "notes_on_the_results": {"doubts": ["In the surface with 2 Cl and 1 CO on its Co atom and 2 H on its O atoms the gap has closed, or nearly, so electrons have probably moved in a way that this functional and cell describe poorly.", "In the surface with 2 Cl and 2 CO on its Co atom and 2 H on its O atoms no anion ties that atom to the surface, and CoC₂O₂Cl₂ is held as an anion, with a Bader charge of -0.8. So that state is an ion pair, and not an adsorbed neutral molecule.", "In the surface with 2 Cl and 2 CO on its Co atom and 2 H on its O atoms the gap has closed, or nearly, so electrons have probably moved in a way that this functional and cell describe poorly.", "The program warned of the electronic state or energy of the surface with 2 Cl and 2 CO on its Co atom and 2 H on its O atoms (unfinished search).", "The relaxation of the surface without its Co atom and with 2 H in its place ran out of steps, with a largest force of 0.04 eV/Å."]}, "run_times": ["r²SCAN+rVV10 relaxation in our DFT code, with the learned potential PET-MAD choosing the steps, 26 runs (128 to 136 atoms): 1,036 to 11,886 s each on 16 vCPUs (AMD EPYC, AMD EPYC 9755, Intel Xeon, Intel Xeon 6975P-C).", "r²SCAN+rVV10 single point in our DFT code, with a search for lower electronic states, 23 runs (128 to 136 atoms): 737 to 9,827 s each on 16 vCPUs (AMD EPYC, AMD EPYC 9755, Intel Xeon, Intel Xeon 6975P-C, Intel Xeon Platinum 8259CL).", "search for low forms with the learned potential PET-MAD and D3(BJ), 26 runs (129 to 145 atoms): 798 to 3,514 s each on 16 vCPUs (AMD EPYC, Intel Xeon).", "search for low forms with the learned potential PET-MAD and D3(BJ) (128 atoms): 2,340 s on 32 vCPUs (AMD EPYC).", "rev-vdW-DF2 single point in our DFT code, with a search for lower electronic states, 5 runs (128 to 136 atoms): 273 to 1,373 s each on 16 vCPUs (AMD EPYC, AMD EPYC 9755).", "RPBE single point in our DFT code, with a search for lower electronic states, 5 runs (128 to 136 atoms): 866 to 2,959 s each on 16 vCPUs (AMD EPYC, AMD EPYC 9755).", "HSE06-D3(BJ) single point in our DFT code, with a search for lower electronic states (128 atoms): 78 s on one H200.", "anneals by molecular dynamics, and relaxations with a learned potential, and not DFT, 4 runs (129 to 136 atoms): 122 to 158 s each on one shared H100.", "HSE06-D3(BJ) single point in our DFT code, with a search for lower electronic states, 2 runs (134 to 136 atoms): 163 to 205 s each on one H100.", "search for a molecule's low forms with the learned potential OrbMol-v2, 4 runs (2 to 7 atoms): 7 to 21 s each on 8 vCPUs (AMD EPYC, Intel Xeon).", "r²SCAN+rVV10 relaxation of a molecule in our DFT code, with the learned potential OrbMol-v2 choosing the steps, 5 runs (2 to 7 atoms): 11 to 105 s each on 16 vCPUs (AMD EPYC).", "r²SCAN+rVV10 single point of a molecule in our DFT code, with a search for lower electronic states, 3 runs (2 to 3 atoms): 32 to 37 s each on 8 vCPUs (AMD EPYC).", "rev-vdW-DF2 single point of a molecule in our DFT code, with a search for lower electronic states, 3 runs (2 to 3 atoms): 18 to 21 s each on 8 vCPUs (AMD EPYC).", "RPBE single point of a molecule in our DFT code, with a search for lower electronic states, 3 runs (2 to 3 atoms): 9 to 11 s each on 8 vCPUs (AMD EPYC).", "HSE06-D3(BJ) single point of a molecule in our DFT code, with a search for lower electronic states, 3 runs (2 to 3 atoms): 17 to 20 s each on 8 vCPUs (AMD EPYC).", "ωB97M-V single point of a molecule in our DFT code, with a search for lower electronic states, 3 runs (2 to 3 atoms): 60 to 92 s each on 8 vCPUs (AMD EPYC).", "HSE06-D3(BJ) single point in our DFT code, with a search for lower electronic states, 2 runs (129 atoms): 5,246 to 6,693 s each on 16 vCPUs (AMD EPYC).", "r²SCAN+rVV10 single point of a molecule in our DFT code, with a search for lower electronic states, 2 runs (7 atoms): 54 to 56 s each on 16 vCPUs (AMD EPYC).", "rev-vdW-DF2 single point of a molecule in our DFT code, with a search for lower electronic states (7 atoms): 35 s on 16 vCPUs (AMD EPYC).", "RPBE single point of a molecule in our DFT code, with a search for lower electronic states (7 atoms): 21 s on 16 vCPUs (AMD EPYC).", "HSE06-D3(BJ) single point of a molecule in our DFT code, with a search for lower electronic states (7 atoms): 16 s on one H200.", "ωB97M-V single point of a molecule in our DFT code, with a search for lower electronic states (7 atoms): 27 s on one H100.", "r²SCAN+rVV10 single point of the bulk crystal in our DFT code, with a search for lower electronic states (4 atoms): 20 s on 16 vCPUs (AMD EPYC).", "rev-vdW-DF2 single point of the bulk crystal in our DFT code, with a search for lower electronic states (4 atoms): 9 s on 16 vCPUs (AMD EPYC).", "RPBE single point of the bulk crystal in our DFT code, with a search for lower electronic states (4 atoms): 10 s on 16 vCPUs (AMD EPYC).", "HSE06-D3(BJ) single point of the bulk crystal in our DFT code, with a search for lower electronic states (4 atoms): 21 s on one H200."]}